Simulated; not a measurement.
{"material": "amorphous SiO₂/largely crystalline HfO₂ with an oxide layer of 75% Zr and 25% Sn", "family": "dipole layers between amorphous silica and largely crystalline hafnia", "design": {"dopant": "Zr", "codopant": "Sn", "share": 25}, "added_cations_1e14_per_cm2": {"Sn": 1.81, "Zr": 5.44}, "method": "Learned potentials made this structure. NEP89 quenched the two films, and PET-MAD relaxed them, and then, with every mass set to 25 u, melted the middle of the stack at 5000 K, held it at 3200 K for 4.5 ps, cooled it to 1400 K in 9 ps and then to 100 K, and relaxed it. r²SCAN at 500 eV (PAW, Γ point, dipole correction) then relaxed it for up to 12 steps, towards 0.12 eV/Å. Atoms tagged 0 stayed where the potentials put them, and those tagged 2 moved as one body. The undoped stacks' and crystalline oxides' values were calculated beforehand in the DFT code, with the same PAW files. A threshold shift is the vacuum step of a blank, which is the same stack with a layer of HfO₂, less this stack's.", "check_against_measurements": "This method missed its check: for six elements, differences between mean shifts were 0.32 V off, where 0.25 was allowed and predicting no change gives 0.44. That supports a large change's direction, and not its size. The other quantities are unchecked. No measured shift was compared for Sn. No measured shift was compared for Zr.", "limits": "There is no silicon channel, gate metal or fixed charge, and the layer was put at the interface by hand. The potentials have no explicit long-range electrostatics. PET-MAD's energies favour large dipoles more than r²SCAN's do, so it probably exaggerates differences between layers. The slab's free faces can set its gap. The melt's height is fixed by an assumed volume for each oxide, which the added thickness mostly repeats.", "note": "This is one small glass. Its step scatters from glass to glass by 0.6 to 1.2 V, depending on the layer, so only the mean of many is a prediction. A state's shares are as the DFT code divides it among the atoms, and another division would give other shares.", "zero_of_the_shifts": "The blank only adds HfO₂ to HfO₂, which should shift nothing, yet its vacuum step lies 0.26 ± 0.05 V from that of the stack with no layer, for an unknown cause. So the zero of these shifts is unsure by about that much, and those from the blank were mostly more negative than the measured ones. This layer's mean shift is negative from the blank and positive from the stack with no layer, so the calculation doesn't show which way it moves a threshold.", "threshold_shift_of_all_cells_V": {"mean": -0.15, "standard_error": 0.069, "cells": 124, "mean_from_the_stack_with_no_layer": 0.107}, "r2SCAN": {"vacuum_step_hafnia_less_silica_eV": -2.219, "slab_gap_eV": 3.068, "highest_filled_state_shares": {"O": 0.95, "Si": 0.02, "Hf": 0.0, "Zr": 0.01, "Sn": 0.01}, "lowest_empty_state_shares": {"O": 0.57, "Si": 0.01, "Hf": 0.04, "Zr": 0.02, "Sn": 0.36}, "threshold_shift_V": 0.394, "largest_force_left_eV_per_angstrom": 0.093, "dopants": {"Sn": {"effective_coordination_number": 4.3, "oxygen_bond_angstrom": 1.988, "share_of_its_oxygens_on_Si": 0.25, "share_of_its_oxygens_on_Hf": 0.62}, "Zr": {"effective_coordination_number": 4.82, "oxygen_bond_angstrom": 2.055, "share_of_its_oxygens_on_Si": 0.38, "share_of_its_oxygens_on_Hf": 0.62}}, "Si_O_Si_bridges": 41, "oxygens_on_one_Si": 14, "O_O_bonds": 0}, "structure_from_the_learned_potentials": {"cell_angstrom": [10.5, 10.5, 29.0], "elements": "O Si O O O O O O Si Si O O O Si O O O Si O O Si O O O Si Si O Si Si Si Si O O O O O O Si Si O Si O Si O O O O O Si Si O O O Si O O O Si O O Si O Si O O Si Si O O O O O Hf O O O Hf O O O O O O O O O Hf O Hf O O O O O O O Hf O O O O O Hf O Hf O O O Hf O Hf Hf Hf O O O Hf O Hf Hf O O O Hf Hf O Hf O Hf O O Hf O O O Hf O Hf Hf Hf O Hf O O Zr Zr Zr O O Zr O O Sn O O O O O O O O Zr Zr O O O Sn O", "tags": "110000110001111101010001101100011000100010010101110001001001010101101000212111222211222212122122111221111212222212121111211221222122111112122111111111111111111111111111", "positions_angstrom": [[0.857, 5.163, 11.242], [0.726, 1.244, 9.213], [7.84, 9.416, 5.623], [8.157, 5.403, 7.412], [1.144, 0.239, 5.869], [3.814, 4.537, 5.61], [7.29, 9.264, 10.229], [6.407, 0.988, 9.79], [5.002, 1.686, 6.145], [2.759, 5.348, 6.573], [5.724, 2.92, 5.399], [3.294, 9.929, 12.07], [4.63, 9.432, 9.931], [3.983, 8.666, 11.231], [6.251, 5.51, 12.532], [5.288, 7.83, 11.816], [7.448, 3.324, 8.92], [10.37, 3.929, 10.836], [1.737, 1.59, 7.992], [2.837, 7.514, 11.223], [8.158, 5.497, 5.784], [0.932, 2.723, 5.671], [3.029, 6.828, 5.991], [9.314, 4.715, 9.874], [8.36, 8.331, 10.97], [9.995, 9.21, 8.675], [9.746, 8.523, 10.137], [3.568, 6.77, 15.202], [6.322, 9.556, 6.189], [4.019, 7.942, 6.607], [8.679, 4.283, 8.462], [5.44, 5.88, 9.92], [7.668, 6.876, 10.904], [1.177, 5.092, 6.471], [6.14, 9.698, 7.807], [0.122, 8.522, 5.626], [2.836, 6.171, 16.546], [4.744, 5.787, 8.469], [5.435, 4.437, 5.854], [9.903, 0.354, 8.724], [6.124, 6.501, 11.28], [5.652, 0.36, 5.528], [0.051, 3.935, 6.249], [2.231, 7.143, 14.318], [9.838, 3.474, 7.644], [5.054, 3.137, 10.051], [8.956, 8.503, 7.662], [2.96, 2.019, 11.289], [2.22, 0.587, 11.581], [6.115, 2.396, 9.072], [4.578, 7.365, 8.043], [5.369, 8.294, 5.775], [9.338, 4.465, 5.295], [8.563, 8.453, 14.151], [8.583, 6.984, 5.384], [2.973, 9.179, 6.516], [0.413, 2.636, 9.983], [1.333, 9.26, 6.473], [5.412, 1.902, 7.69], [3.54, 4.656, 11.492], [9.041, 8.372, 6.041], [5.212, 0.273, 15.464], [1.845, 1.586, 6.372], [8.618, 8.672, 12.555], [5.596, 4.886, 7.416], [4.126, 3.148, 11.374], [6.09, 9.946, 9.413], [3.397, 1.702, 5.962], [1.56, 0.205, 10.152], [3.217, 5.222, 8.155], [0.969, 8.95, 8.03], [6.674, 5.241, 5.155], [6.547, 7.756, 23.419], [1.907, 4.1, 18.592], [0.003, 6.018, 23.792], [9.349, 4.52, 18.089], [6.336, 8.94, 16.055], [9.924, 2.518, 20.102], [2.445, 9.514, 23.839], [5.25, 9.505, 23.788], [2.764, 4.258, 22.015], [0.044, 4.27, 21.829], [4.182, 5.883, 20.101], [6.762, 2.331, 19.714], [2.446, 6.008, 23.833], [8.02, 0.76, 22.028], [6.546, 0.757, 23.415], [7.692, 9.51, 23.845], [0.073, 4.418, 19.663], [0.05, 0.761, 21.832], [4.648, 7.945, 15.481], [10.496, 2.521, 23.783], [2.77, 0.759, 22.024], [1.575, 7.816, 18.073], [5.3, 7.751, 21.83], [8.022, 7.764, 22.034], [2.821, 9.566, 18.579], [6.993, 0.207, 17.15], [7.837, 2.521, 16.606], [5.293, 4.256, 21.822], [2.44, 2.513, 23.834], [3.586, 2.312, 16.333], [5.774, 0.548, 19.825], [9.411, 9.494, 20.203], [3.188, 2.55, 18.416], [0.052, 7.775, 21.839], [1.927, 1.07, 18.779], [8.016, 4.265, 22.022], [3.884, 6.008, 22.306], [7.687, 2.51, 23.834], [9.134, 6.014, 22.318], [1.296, 4.262, 23.412], [3.83, 3.443, 14.428], [5.299, 0.752, 21.827], [4.148, 9.622, 20.196], [5.249, 6.001, 23.784], [5.614, 7.741, 19.643], [6.714, 7.822, 17.678], [0.079, 7.843, 19.644], [8.138, 6.26, 18.13], [5.245, 2.509, 23.781], [1.294, 6.144, 19.942], [1.953, 4.12, 13.742], [1.302, 7.764, 23.422], [1.296, 0.762, 23.417], [4.104, 2.637, 20.209], [3.885, 9.509, 22.311], [7.692, 6.007, 23.843], [9.13, 2.514, 22.309], [6.666, 5.881, 19.51], [0.002, 9.522, 23.803], [3.88, 2.51, 22.304], [4.565, 0.797, 18.171], [5.727, 3.467, 15.266], [9.294, 6.106, 20.125], [5.833, 2.008, 16.731], [9.922, 0.398, 17.806], [6.542, 4.258, 23.41], [0.081, 0.606, 19.687], [9.138, 9.514, 22.323], [2.77, 7.761, 22.027], [5.758, 4.022, 19.808], [0.147, 5.467, 15.932], [7.543, 5.401, 16.444], [6.636, 5.308, 14.47], [2.807, 6.162, 18.626], [9.16, 4.094, 15.95], [4.071, 7.88, 18.388], [1.389, 9.439, 19.94], [0.765, 7.245, 16.086], [6.708, 9.371, 19.875], [8.336, 4.46, 14.213], [3.258, 0.432, 15.438], [4.805, 2.892, 12.829], [4.294, 5.515, 14.438], [9.984, 8.072, 14.795], [8.077, 9.813, 14.986], [10.094, 2.226, 15.197], [2.299, 9.695, 16.522], [5.026, 3.608, 17.988], [9.905, 3.291, 12.25], [8.816, 0.785, 16.323], [2.286, 5.889, 12.293], [7.279, 7.528, 14.664], [9.654, 7.517, 17.788], [0.925, 0.761, 12.559], [0.708, 2.49, 13.508], [2.629, 1.697, 14.122]]}, "structure_after_r2SCAN": {"cell_angstrom": [10.5, 10.5, 29.0], "elements": "O Si O O O O O O Si Si O O O Si O O O Si O O Si O O O Si Si O Si Si Si Si O O O O O O Si Si O Si O Si O O O O O Si Si O O O Si O O O Si O O Si O Si O O Si Si O O O O O Hf O O O Hf O O O O O O O O O Hf O Hf O O O O O O O Hf O O O O O Hf O Hf O O O Hf O Hf Hf Hf O O O Hf O Hf Hf O O O Hf Hf O Hf O Hf O O Hf O O O Hf O Hf Hf Hf O Hf O O Zr Zr Zr O O Zr O O Sn O O O O O O O O Zr Zr O O O Sn O", "tags": "110000110001111101010001101100011000100010010101110001001001010101101000212111222211222212122122111221111212222212121111211221222122111112122111111111111111111111111111", "positions_angstrom": [[0.906, 5.131, 11.171], [0.737, 1.221, 9.203], [7.84, 9.416, 5.623], [8.157, 5.403, 7.412], [1.144, 0.239, 5.869], [3.814, 4.537, 5.61], [7.336, 9.28, 10.183], [6.438, 1.004, 9.79], [5.002, 1.686, 6.145], [2.759, 5.348, 6.573], [5.724, 2.92, 5.399], [3.33, 9.894, 12.066], [4.671, 9.45, 9.933], [4.029, 8.646, 11.199], [6.342, 5.491, 12.473], [5.324, 7.811, 11.804], [7.448, 3.324, 8.92], [10.397, 3.907, 10.805], [1.737, 1.59, 7.992], [2.891, 7.498, 11.118], [8.158, 5.497, 5.784], [0.932, 2.723, 5.671], [3.029, 6.828, 5.991], [9.31, 4.694, 9.884], [8.388, 8.323, 10.905], [9.995, 9.21, 8.675], [9.79, 8.494, 10.114], [3.751, 6.766, 15.067], [6.322, 9.556, 6.189], [4.019, 7.942, 6.607], [8.679, 4.283, 8.462], [5.448, 5.872, 9.912], [7.692, 6.878, 10.829], [1.177, 5.092, 6.471], [6.14, 9.698, 7.807], [0.122, 8.522, 5.626], [2.998, 6.187, 16.404], [4.744, 5.787, 8.469], [5.435, 4.437, 5.854], [9.903, 0.354, 8.724], [6.164, 6.494, 11.241], [5.652, 0.36, 5.528], [0.051, 3.935, 6.249], [2.423, 7.125, 14.169], [9.838, 3.474, 7.644], [5.034, 3.146, 9.966], [8.956, 8.503, 7.662], [2.972, 1.992, 11.246], [2.258, 0.544, 11.546], [6.127, 2.395, 9.049], [4.578, 7.365, 8.043], [5.369, 8.294, 5.775], [9.338, 4.465, 5.295], [8.731, 8.428, 14.051], [8.583, 6.984, 5.384], [2.973, 9.179, 6.516], [0.425, 2.608, 9.967], [1.333, 9.26, 6.473], [5.412, 1.902, 7.69], [3.59, 4.629, 11.472], [9.041, 8.372, 6.041], [5.412, 0.246, 15.283], [1.845, 1.586, 6.372], [8.681, 8.669, 12.469], [5.596, 4.886, 7.416], [4.149, 3.117, 11.302], [6.12, 9.969, 9.4], [3.397, 1.702, 5.962], [1.583, 0.172, 10.127], [3.217, 5.222, 8.155], [0.969, 8.95, 8.03], [6.674, 5.241, 5.155], [6.799, 7.744, 23.233], [2.118, 4.079, 18.426], [0.255, 6.005, 23.606], [9.578, 4.504, 17.927], [6.524, 8.924, 15.92], [10.158, 2.506, 19.93], [2.697, 9.502, 23.653], [5.502, 9.493, 23.602], [3.016, 4.246, 21.829], [0.296, 4.257, 21.643], [4.415, 5.861, 19.924], [6.973, 2.326, 19.483], [2.698, 5.996, 23.647], [8.272, 0.747, 21.842], [6.798, 0.744, 23.229], [7.944, 9.498, 23.659], [0.311, 4.401, 19.482], [0.302, 0.748, 21.646], [4.818, 7.951, 15.337], [10.748, 2.509, 23.597], [3.022, 0.746, 21.838], [1.79, 7.817, 17.928], [5.552, 7.738, 21.644], [8.274, 7.751, 21.848], [3.047, 9.558, 18.407], [7.178, 0.187, 17.014], [8.029, 2.497, 16.451], [5.545, 4.243, 21.636], [2.692, 2.5, 23.648], [3.783, 2.266, 16.161], [6.008, 0.53, 19.633], [9.653, 9.483, 20.021], [3.396, 2.534, 18.228], [0.304, 7.762, 21.653], [2.139, 1.052, 18.586], [8.268, 4.252, 21.836], [4.136, 5.995, 22.12], [7.939, 2.498, 23.648], [9.386, 6.001, 22.132], [1.548, 4.25, 23.226], [3.99, 3.428, 14.307], [5.551, 0.74, 21.641], [4.39, 9.615, 20.013], [5.501, 5.989, 23.598], [5.847, 7.727, 19.466], [6.926, 7.797, 17.531], [0.31, 7.839, 19.472], [8.361, 6.241, 17.982], [5.497, 2.496, 23.595], [1.524, 6.13, 19.781], [2.085, 4.118, 13.678], [1.554, 7.751, 23.236], [1.548, 0.75, 23.231], [4.322, 2.628, 20.022], [4.137, 9.497, 22.125], [7.944, 5.994, 23.657], [9.382, 2.502, 22.123], [6.894, 5.859, 19.356], [0.254, 9.509, 23.617], [4.132, 2.497, 22.118], [4.766, 0.784, 18.005], [5.918, 3.408, 15.092], [9.525, 6.101, 19.943], [6.033, 1.986, 16.565], [10.129, 0.382, 17.644], [6.794, 4.245, 23.224], [0.32, 0.598, 19.507], [9.39, 9.501, 22.137], [3.022, 7.749, 21.841], [5.965, 4.011, 19.608], [0.321, 5.482, 15.762], [7.708, 5.338, 16.347], [6.804, 5.269, 14.387], [3.022, 6.152, 18.47], [9.354, 4.075, 15.81], [4.289, 7.862, 18.227], [1.63, 9.433, 19.78], [0.947, 7.25, 15.956], [6.94, 9.354, 19.708], [8.519, 4.47, 14.09], [3.459, 0.385, 15.23], [4.907, 2.827, 12.705], [4.487, 5.475, 14.404], [10.183, 8.066, 14.626], [8.256, 9.788, 14.875], [10.292, 2.23, 15.117], [2.527, 9.659, 16.347], [5.212, 3.605, 17.795], [9.998, 3.266, 12.236], [9.012, 0.77, 16.172], [2.329, 5.89, 12.205], [7.474, 7.494, 14.595], [9.872, 7.503, 17.61], [0.981, 0.717, 12.545], [0.867, 2.487, 13.418], [2.773, 1.688, 13.991]]}, "run_times": ["melt and quench of 2 cells with the learned potential PET-MAD, 64 runs (168 atoms): 4,384 to 7,392 s each on 4 vCPUs (AMD EPYC).", "r²SCAN relaxation, 128 runs (168 atoms): 112 to 1,447 s each on 16 vCPUs (AMD EPYC, Intel Xeon).", "HSE06 single point, 4 runs (168 atoms): 461 to 690 s each on 16 vCPUs (AMD EPYC, Intel Xeon)."]}